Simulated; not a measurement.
{"formula": "Ta3Ni20B6", "space_group": "Fm-3m", "property": "dilute substitutional solute", "of": {"solute": "Al"}, "method": {"name": "r²SCAN supercell, relaxed in a fixed cell and corrected for its strain", "program": "dft", "known_error": "In pure non-magnetic metals, plain r²SCAN missed 22 measured heats of solution by 0.13 eV on average and up to 0.5, 32 changes of volume by 0.6 Å³ and up to 3.8, with transition metals' the worst, and 18 bindings with a vacancy by 0.07 eV and up to 0.2, and all three heats at saturation were 0.3 to 0.7 eV too high; no compound was checked."}, "notes": ["One atom of Al took the place of one of Ta or Ni or B in a supercell of 116 atoms that repeats every 10.5 Å, and the atoms were relaxed in the fixed cell. Each of five unlike sites was calculated.", "An element's sites are numbered in the order in which the structure lists them.", "The values leave out spin–orbit coupling."], "structure": {"cell": {"a": 10.493}, "sites": [["Ta", "4a", 0, 0, 0], ["Ta", "8c", 0.25, 0.25, 0.25], ["Ni", "32f", 0.3842, 0.3842, 0.3842], ["Ni", "48h", 0, 0.1717, 0.1717], ["B", "24e", 0.2673, 0, 0]], "relaxed_in": "r²SCAN", "starting_structure": "a calculated one from the Materials Project"}, "values": {"replaces": "Ta", "site": ["Ta", "4a", 0, 0, 0], "heat_of_solution_from_its_element_eV": -1.66, "chemical_potential_of_the_replaced_atom_for_that_heat_from_its_element_eV": -1.67, "heat_of_solution_at_saturation_eV": 0.17, "change_of_volume_Å3_per_solute_atom": -3.6}, "ground_state": {"method": "r²SCAN", "program": "dft", "energy_above_hull_meV_per_atom": 0, "magnetic_order": "none"}, "notes_on_the_results": {"notes": ["Its heat of solution on Ta1 is −1.66 eV, counted from fcc Al (space group Fm-3m), so dissolving it gives off heat. That is for the growth of the host that favours the solute most, with a chemical potential, counted from the element at 0 K, of −1.67 eV for Ta, in equilibrium with solid Ta₂Ni₂₁B₆ from the Materials Project and solid Ni₃B from the Materials Project. The heat would be −1.62 eV on Ta2, −0.57 eV on Ni2, −0.07 eV on Ni1 and 0.28 eV on B, in the growth that favours each. So those differences needn't be site preferences. The Al prefers the site of Ta1 to that of Ni2 by 1.16 eV where the host is grown poorest in Ta, the site of Ta1 to that of Ni2 by 0.90 eV where it is poorest in Ni, and the site of Ta1 to that of Ni2 by 0.95 eV where it is poorest in B. At saturation the heat on Ta1 is 0.17 eV, with chemical potentials, counted from the elements at 0 K, of −1.73 eV for Al and −1.57 eV for Ta, in equilibrium with solid Ni₂₀Al₃B₆ from the Materials Project. The higher the heat at saturation, the less dissolves.", "With the Al on Ta1, relaxing moves the nearest atoms: 12 Ni by 0.03 Å inwards; 6 B by 0.03 Å outwards. The Al stays on the site, and as nearest neighbours has 12 Ni at 2.52 Å and 6 B at 2.83 Å. By the cell's stress and the host's bulk modulus, each atom of Al would shrink the crystal by 3.6 Å³, or 36% of a mean atom's volume. This state has no moments, and no run started with one on the solute.", "On Ta2 the Al would change the volume by −2.2 Å³, and has 16 Ni at 2.40 to 2.88 Å. On Ni2 it would change the volume by +3.3 Å³, and has 2 B at 2.22 Å and 9 Ni at 2.25 to 2.58 Å. On Ni1 it would change the volume by +3.8 Å³, and has 3 B at 2.25 Å, 9 Ni at 2.42 to 2.58 Å and 1 Ta at 2.64 Å. On B it would change the volume by +10.5 Å³, and has 8 Ni at 2.24 Å.", "No site between the atoms was calculated. Each cell was relaxed again after the Al had been pushed 0.3 Å off its place, so that no symmetry could hold it. That gained no more than 0.02 eV. A lower form may still have been missed. Zero-point motion and the entropy of vibrations are left out."]}, "run_times": {"this_property": ["Choice of a supercell, 2 runs: 1 s each on 16 vCPUs (AMD EPYC).", "r²SCAN single point, 13 runs: from 10 s (29 atoms, 8×8×8 k-mesh) to 10 min (116 atoms, 128 k-points) on 16 vCPUs, summing to 33 min.", "r²SCAN relaxation in a fixed cell, 15 runs (116 atoms, 3×3×3 k-mesh): from 33 s (4 steps) to 6.3 min (5 steps) on 16 vCPUs, summing to 40 min.", "Together these used 19 vCPU-hours.", "Its runs, timed or not, include those on the perfect crystal, but not any shared ones behind its elements' energies and its competing phases."]}}